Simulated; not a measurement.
{"formula": "MnPt2Au6", "space_group": "C2/m", "property": "relaxed structure and formation energy", "method": {"name": "r²SCAN", "program": "dft", "known_error": "On magnetic metals in our tests, it missed measured formation enthalpies by 0.08 eV per atom and volumes by 2% on average. Its competing phases and elements may have used any of our builds. Put on one zero, their energies agreed within 0.13 meV per atom in nine of ten, but about one magnetic run in fifty ended in another state."}, "notes": ["A learned potential took the relaxation's first steps, and DFT finished it. No distortion of lower symmetry was looked for, except any that an order of spins or orbitals brings, so the crystal may be unstable against one.", "The values with spin–orbit coupling rest on a further run, with no atom moved and the spins started along c. All the others leave it out.", "The hull is built from a list of measured and predicted phases of these elements, in the same method. Most of those were relaxed by a learned potential and then loosely by DFT, which in a few left the potential's cell as it was.", "In our tests the cohesive energies of 22 transition metals missed by 0.4 eV per atom on average, and a compound carries its elements' errors in proportion.", "The states at the Fermi level are averaged over about 0.1 eV.", "A label such as Au1 counts that element's sites, in the structure's order.", "The formation energy is relative to antiferromagnetic δ-Mn (lower in r²SCAN than its usual form), fcc Pt and fcc Au.", "Our list of phases has no other structure of this formula, so none was compared.", "r²SCAN can give a metal moments that are too large, or that the real one lacks, and can choose the wrong order."], "structure": {"cell": {"a": 12.281, "b": 3.991, "c": 6.427, "beta": 107.44}, "sites": [["Mn", "2a", 0, 0, 0], ["Pt", "4i", 0.4485, 0, 0.6732], ["Au", "4i", 0.1096, 0, 0.6689], ["Au", "4i", 0.2203, 0, 0.3327], ["Au", "4i", 0.3386, 0, 0.9972]], "relaxed_in": "r²SCAN", "before_relaxation": {"source": "a calculated one from the Alexandria database", "space_group": "C2/m", "cell": {"a": 12.352, "b": 4.035, "c": 6.489, "beta": 107.88}, "sites": [["Mn", "2a", 0, 0, 0], ["Pt", "4i", 0.4482, 0, 0.6737], ["Au", "4i", 0.1093, 0, 0.6692], ["Au", "4i", 0.2201, 0, 0.3325], ["Au", "4i", 0.3384, 0, 0.9967]]}}, "values": {"formation_energy_eV_per_atom": -0.139, "energy_above_hull_meV_per_atom": 61, "cohesive_energy_eV_per_atom": 4.04, "band_gap_eV": 0.0, "states_at_fermi_level_per_eV_per_atom": 0.28, "unenhanced_sommerfeld_coefficient_mJ_per_K2_per_mol_of_atoms": 0.67, "density_g_per_cm3": 17.98, "volume_Å3_per_atom": 16.7, "magnetic_order": "antiferromagnetic", "kind_of_order_is_decided_in_this_method": true, "net_moment_μB_per_formula_unit": 0.0, "formation_energy_with_spin_orbit_eV_per_atom": -0.138, "band_gap_with_spin_orbit_eV": 0.0, "states_at_fermi_level_with_spin_orbit_per_eV_per_atom": 0.3, "dimensions_of_bonding": 3, "is_polar": false, "nearest_neighbours_Å": {"Pt–Au": 2.8, "Mn–Au": 2.81, "Au–Au": 2.84}, "neighbours": {"Mn": "8 Au (4 at 2.81, 2 at 2.84 and 2 at 2.90 Å) and 4 Pt at 2.83 Å [cuboctahedron]", "Pt": "9 Au at 2.80 to 2.99 Å, 2 Mn at 2.83 Å and 1 Pt at 2.87 Å [cuboctahedron]", "Au1": "4 Pt (2 at 2.82 and 2 at 2.90 Å), 1 Mn at 2.84 Å and 7 Au at 2.86 to 2.97 Å [cuboctahedron]", "Au2": "8 Au at 2.84 to 2.94 Å, 3 Pt (2 at 2.87 and 1 at 2.99 Å) and 1 Mn at 2.90 Å [cuboctahedron]", "Au3": "2 Pt at 2.80 and 2.83 Å, 2 Mn at 2.81 Å and 8 Au at 2.84 to 2.97 Å [cuboctahedron]"}, "shortest_distances_of_other_pairs_Å": {"Mn–Mn": 3.99}, "lowest_mixture_of_other_formulas": [{"formula": "Au", "share_of_atoms": 0.667}, {"formula": "Mn3Pt5", "space_group": "Cmmm", "share_of_atoms": 0.222, "formation_energy_eV_per_atom": -0.642, "structure_is_by_analogy": true}, {"formula": "MnPt3", "space_group": "Pm-3m", "share_of_atoms": 0.111, "formation_energy_eV_per_atom": -0.515, "structure_is_from": "the Materials Project"}], "energy_above_that_mixture_meV_per_atom": 61}, "notes_on_the_results": {"notes": ["Its electrons could fill whole bands, but these overlap the next by at least 1.73 eV."]}, "run_times": {"relaxation_and_ground_state": ["The learned potential PET-OMat, first guess at the structure, which DFT may not use (9 atoms): 12 s on 4 vCPUs (AMD EPYC).", "r²SCAN single point (9 atoms, 72 k-points, spin-polarised): 21 s on 4 vCPUs (Intel Xeon).", "r²SCAN single point, 8 runs (spin-polarised): from 13 s (9 atoms, 640 k-points) to 62 s (18 atoms, 320 k-points) on 16 vCPUs, summing to 4.5 min.", "r²SCAN relaxation, 4 runs (spin-polarised): from 24 s (9 atoms, 270 k-points, 6 steps) to 1.9 min (18 atoms, 320 k-points, 5 steps) on 16 vCPUs (Intel Xeon), summing to 4.1 min.", "r²SCAN single point with band energies (18 atoms, 320 k-points, bands at 232 k-points, spin-polarised): 1.8 min on 16 vCPUs (Intel Xeon).", "r²SCAN single point with density of states (18 atoms, 81 k-points, 648-point k-mesh for the density of states, spin-polarised): 53 s on 16 vCPUs (Intel Xeon).", "r²SCAN+SOC single point with density of states (18 atoms, 81 k-points, 648-point k-mesh for the density of states): 5.1 min on 16 vCPUs (Intel Xeon).", "Together these used 4.4 vCPU-hours."]}}